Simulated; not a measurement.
{"stack_from_the_bottom_up": "Ru(0001) | ZrSi2(001)", "subject": "The electrical resistance and the adhesion of a clean, sharp join of two conductors, as at the floor of a via in a chip's wiring.", "series": ["Sharp joins with Ru(0001) (what changes is the other conductor, and with it the match of the lattices)", "Sharp joins with ZrSi2(001) (what changes is the other conductor, and with it the match of the lattices)"], "method": {"structure": "Plane-wave PAW r²SCAN in our DFT code, at 0 K, with a smooth cutoff centred on 450 eV and no spin–orbit coupling. The slab has 169 atoms and 109 Å², with vacuum beyond it and a dipole correction. Its crystals share one plane lattice, at which each bulk was relaxed along the normal. Each lead's outer planes keep that bulk's spacing, and the upper ones move as one block. The rest was relaxed with 8 k-points in the plane and 0.2 eV of Gaussian smearing, without spin.", "search": "The learned potentials PET-MAD-XS and PET-MAD proposed forms, in 360 relaxations and short anneals. Those varied each crystal's translation and twin, and the number of each lead's atoms at its face (by whole formula units), which come from or go to its bulk. 2 of 2 independent searches ended within 0.01 J/m² of PET-MAD's lowest. r²SCAN relaxed 6 forms, and the lowest that kept both leads' crystals whole is given, whose start PET-MAD had put 0.03 J/m² over its own. The faces, their terminations and orientation, and the repeat were chosen, and not searched. The interfaces were kept sharp, so mixing and reaction weren't tried.", "resistance": "Landauer transmission at zero bias between two semi-infinite perfect crystals, from plane-wave PAW DFT in our DFT code, in r²SCAN, PBEsol and LAK (the meta-GGA of Lebeda, Aschebrock and Kümmel), all on one structure. The junction's potential comes from a slab of 314 atoms, with about 15 Å or more of each crystal, k-points that span 38 Å or more, a Gaussian smearing of 0.1 eV and no search for lower electronic states. Each crystal's potential comes from a bulk run of its own. The plane waves fade out smoothly around 450 eV in r²SCAN, 360 eV in PBEsol and 570 eV in LAK. The conductance per area, G, is averaged over the electrons' energies at 300 K, with the atoms at rest, and is summed over 58 inequivalent k-points in r²SCAN, on a fixed mesh of 14×8. With G₁ and G₂ the perfect crystals' ballistic conductances, the specific resistance is 1/G − (1/G₁ + 1/G₂)/2, a formula that takes the arriving electrons' directions to be randomised. 1 fΩ m² is 10⁻¹⁵ Ω m².", "adhesion": "The work of adhesion parts two materials. A bare lead is left with a perfect, pure face, for which any atoms come from or go to its bulk. Each half keeps the stack's plane lattice, and was shaken and relaxed by r²SCAN, with no search for reconstructions. The energies are single points with 18 k-points and 0.15 eV of smearing, extrapolated to none, each with a search for lower electronic states, which tries other magnetic orders in r²SCAN only. PBEsol and RPBE use r²SCAN's structures, scaled evenly to their own mean volume of the two leads."}, "checks_and_errors": {"resistance": "This method missed its lab check. On sharp joins of 27 pairs of elemental metals, the main method differed from the resistances measured in cold, mostly sputtered multilayers by a factor of 1.8 on average, with 16 too high, and several off by over threefold. A magnet counted by a quarter of the sum of its two spins' resistances. Without the 4 pairs that mix most in those samples the mean factor was 1.6. Where two pairs' measurements differ by over 75%, it ordered them rightly 83% of the time. Through a layer of h-BN it was many orders of magnitude under the one measurement, whose transferred sheet may not have been in clean contact. We found no usable measurement for a conducting liner, a residue or a compound's join. As a second code, SIESTA with TBtrans repeated 88 of our smaller junctions in PBEsol, on the same structures and by the same formula. Of those, 53 had a liner or residue, and 81 were drawn at random. It gave no result on 2 more. It hadn't finished 2 more. Our DFT code's whole resistance differed from SIESTA's by a median 1.9%, and by at most 17%.", "adhesion": "Works of adhesion missed our lab check, on 12 similar pairs, nearly all with Cu. Clean cells at 0 K differed from the measurements, most of which were made hot, by 99% of their size on average (10 too high).", "our_tests_of_these_stacks": "In 12 stacks, longer leads with refined k-points moved the resistance by under 4%, but by 9% through graphene. In eight, denser k-points moved the work by under 1%. Relaxing 4 Å more of each lead moved the work by up to 3%, and the resistance by up to 4% in six joins and by 5, 9 and 21% through three crystalline films. In 12 joins drawn at random, a search of twice the effort from another seed found a form over 0.01 J/m² lower once, by 0.02 J/m². Another orientation can change both values far more. ", "limits": "A real join is often rough, mixed or contaminated. A small repeat has no widely spaced misfit dislocations, and fixes the crystals' orientation and strain."}, "layers_in_r²SCAN": {"lower Ru": {"crystal": "hcp", "surface_cells": 17, "principal_strains_in_the_plane_percent": [1.9, -0.9], "strain_along_the_normal_percent": -0.2}, "upper ZrSi2": {"crystal": "C49", "surface_cells": 4, "principal_strains_in_the_plane_percent": [0.9, -1.8], "strain_along_the_normal_percent": 0.3, "least_angle_between_its_closest_rows_and_those_of_the_crystal_below_deg": 11}, "atoms_added_to_the_lower_and_the_upper_lead's_perfect_face": [0, 0]}, "resistance": {"by_method": {"r²SCAN": {"specific_resistance_fOhm_m2": 3.68, "conductance_per_fOhm_m2": 0.1872, "perfect_crystal's_ballistic_conductance_per_fOhm_m2": {"lower Ru": 1.68, "upper ZrSi2": 0.365}, "percent_of_channels_reflected": {"lower Ru": 88.9, "upper ZrSi2": 48.8}, "percent_that_must_reflect_for_want_of_a_channel_at_the_same_wavevector_of_this_cell": {"lower Ru": 78.0, "upper ZrSi2": 0.0}, "change_in_the_resistance_on_every_other_k_point_percent": -2.3}, "PBEsol": {"specific_resistance_fOhm_m2": 3.6, "conductance_per_fOhm_m2": 0.1909, "perfect_crystal's_ballistic_conductance_per_fOhm_m2": {"lower Ru": 1.67, "upper ZrSi2": 0.374}, "percent_of_channels_reflected": {"lower Ru": 88.6, "upper ZrSi2": 49.0}, "percent_that_must_reflect_for_want_of_a_channel_at_the_same_wavevector_of_this_cell": {"lower Ru": 78.0, "upper ZrSi2": 0.0}, "change_in_the_resistance_on_every_other_k_point_percent": -3.9}, "LAK": {"specific_resistance_fOhm_m2": 3.7, "conductance_per_fOhm_m2": 0.1864, "perfect_crystal's_ballistic_conductance_per_fOhm_m2": {"lower Ru": 1.69, "upper ZrSi2": 0.364}, "percent_of_channels_reflected": {"lower Ru": 89.0, "upper ZrSi2": 48.8}, "percent_that_must_reflect_for_want_of_a_channel_at_the_same_wavevector_of_this_cell": {"lower Ru": 79.0, "upper ZrSi2": 0.0}, "change_in_the_resistance_on_every_other_k_point_percent": -2.5}}, "range_across_methods_as_percent_of_their_mean": 2.5, "what_it_adds_to_a_via_of_10_by_10_nm_in_r²SCAN_ohm": 36.8, "specific_resistance_if_the_join_scattered_every_electron_at_random_from_r²SCAN's_leads_fOhm_m2": 1.67}, "adhesion": {"lower Ru | upper ZrSi2": {"work_of_adhesion_J_m2": {"r²SCAN": 3.6, "PBEsol": 3.86, "RPBE": 3.01}, "work_functions_of_the_parted_faces_in_r²SCAN_eV": {"lower half": 4.94, "upper half": 4.37}}}, "with_copper_for_comparison": {"Cu(111) | Ru(0001)": {"specific_resistance_fOhm_m2": {"r²SCAN": 1.05, "PBEsol": 1.06, "LAK": 1.04}, "work_of_adhesion_J_m2": {"r²SCAN": 3.33, "PBEsol": 3.56, "RPBE": 2.57}}, "Cu(111) | ZrSi2(001)": {"specific_resistance_fOhm_m2": {"r²SCAN": 5.24, "PBEsol": 5.07, "LAK": 5.29}, "work_of_adhesion_J_m2": {"r²SCAN": 2.31, "PBEsol": 2.55, "RPBE": 1.75}}}, "bonds_and_charges_in_r²SCAN": {"lower Ru | upper ZrSi2": {"spacing_of_the_two_first_layers_A": 2.06, "their_ranges_of_heights_A": [0.85, 0.34], "pairs_of_the_two_materials": {"Ru-Si": {"shortest_A": 2.3, "within_3.07_A": {"per_nm2": 22.1, "mean_A": 2.5}}, "Ru-Zr": {"shortest_A": 2.5, "within_3.48_A": {"per_nm2": 17.5, "mean_A": 3.11}}}, "atoms_at_the_interface": {"lower Ru": {"Ru": {"atoms": 17, "mean_bader_charge_e": -0.27}}, "upper ZrSi2": {"Zr": {"atoms": 4, "mean_bader_charge_e": 1.52}, "Si": {"atoms": 8, "mean_bader_charge_e": -0.11}}}}, "the leads' deeper relaxed planes": {"lower Ru": {"Ru": {"atoms": 34, "mean_bader_charge_e": 0.01}}, "upper ZrSi2": {"Zr": {"atoms": 12, "mean_bader_charge_e": 1.44}, "Si": {"atoms": 24, "mean_bader_charge_e": -0.76}}}, "net_bader_charge_e_per_nm2": {"lower Ru": -4.0, "upper ZrSi2": 4.0}}, "notes": ["In r²SCAN, PBEsol and LAK: a crystal's potential in the slab strays from its bulk's by over 0.15 eV somewhere, so the slab may be too short."], "structure": {"about": "The relaxed slab. Its first 34 atoms and its next 36 are perfect crystal, which the lower and the upper lead continue.", "cell_A": [[7.2651, 0.0, 0.0], [-0.2555, 14.9568, 0.0], [0.0, 0.0, 36.0]], "atoms_A": [["Ru", -0.005, 0.001, 8.626], ["Ru", 6.788, 2.64, 8.626], ["Ru", 6.315, 5.28, 8.626], ["Ru", 5.843, 7.919, 8.626], ["Ru", 5.371, 10.558, 8.626], ["Ru", 4.898, 13.198, 8.626], ["Ru", 4.681, 0.88, 8.626], ["Ru", 4.209, 3.52, 8.626], ["Ru", 3.736, 6.159, 8.626], ["Ru", 3.264, 8.799, 8.626], ["Ru", 2.791, 11.438, 8.626], ["Ru", 2.319, 14.078, 8.626], ["Ru", 2.102, 1.76, 8.626], ["Ru", 1.63, 4.4, 8.626], ["Ru", 1.157, 7.039, 8.626], ["Ru", 0.685, 9.679, 8.626], ["Ru", 0.212, 12.318, 8.626], ["Ru", 0.766, 13.783, 6.5], ["Ru", 0.55, 1.466, 6.5], ["Ru", 0.077, 4.105, 6.5], ["Ru", 6.87, 6.745, 6.5], ["Ru", 6.397, 9.384, 6.5], ["Ru", 5.925, 12.023, 6.5], ["Ru", 5.452, 14.663, 6.5], ["Ru", 5.235, 2.345, 6.5], ["Ru", 4.763, 4.985, 6.5], ["Ru", 4.291, 7.624, 6.5], ["Ru", 3.818, 10.264, 6.5], ["Ru", 3.346, 12.903, 6.5], ["Ru", 3.129, 0.586, 6.5], ["Ru", 2.656, 3.225, 6.5], ["Ru", 2.184, 5.865, 6.5], ["Ru", 1.711, 8.504, 6.5], ["Ru", 1.239, 11.144, 6.5], ["Zr", 0.872, 14.091, 24.543], ["Zr", 2.816, 6.613, 24.543], ["Zr", 4.505, 14.091, 24.543], ["Zr", 6.449, 6.613, 24.543], ["Si", 1.046, 4.261, 24.543], ["Si", 2.734, 11.739, 24.543], ["Si", 4.678, 4.261, 24.543], ["Si", 6.367, 11.739, 24.543], ["Si", 2.912, 1.286, 24.543], ["Si", 4.601, 8.765, 24.543], ["Si", 6.545, 1.286, 24.543], ["Si", 0.968, 8.765, 24.543], ["Zr", 2.872, 3.434, 26.382], ["Zr", 4.561, 10.912, 26.382], ["Zr", 6.505, 3.434, 26.382], ["Zr", 0.928, 10.912, 26.382], ["Si", 2.699, 13.264, 26.382], ["Si", 4.643, 5.785, 26.382], ["Si", 6.331, 13.264, 26.382], ["Si", 1.01, 5.785, 26.382], ["Si", 1.088, 1.282, 26.382], ["Si", 2.776, 8.76, 26.382], ["Si", 4.72, 1.282, 26.382], ["Si", 6.409, 8.76, 26.382], ["Zr", 0.872, 14.091, 28.221], ["Zr", 2.816, 6.613, 28.221], ["Zr", 4.505, 14.091, 28.221], ["Zr", 6.449, 6.613, 28.221], ["Si", 1.046, 4.261, 28.221], ["Si", 2.734, 11.739, 28.221], ["Si", 4.678, 4.261, 28.221], ["Si", 6.367, 11.739, 28.221], ["Si", 2.912, 1.286, 28.221], ["Si", 4.601, 8.765, 28.221], ["Si", 6.545, 1.286, 28.221], ["Si", 0.968, 8.765, 28.221], ["Ru", 0.765, 13.731, 14.759], ["Ru", 0.608, 1.369, 15.014], ["Ru", 0.015, 4.129, 14.99], ["Ru", 6.896, 6.737, 14.779], ["Ru", 6.318, 9.342, 15.151], ["Ru", 5.919, 12.066, 14.924], ["Ru", 5.539, 14.706, 14.96], ["Ru", 5.314, 2.321, 15.074], ["Ru", 4.805, 5.083, 14.942], ["Ru", 4.271, 7.642, 15.005], ["Ru", 3.803, 10.239, 15.004], ["Ru", 3.293, 12.908, 14.982], ["Ru", 3.155, 0.503, 14.994], ["Ru", 2.756, 3.193, 15.511], ["Ru", 2.099, 5.841, 14.909], ["Ru", 1.743, 8.421, 14.962], ["Ru", 1.141, 11.118, 15.607], ["Ru", 0.013, 0.023, 12.816], ["Ru", 6.797, 2.619, 12.92], ["Ru", 6.312, 5.266, 12.829], ["Ru", 5.833, 7.942, 12.844], ["Ru", 5.365, 10.552, 12.916], ["Ru", 4.883, 13.212, 12.866], ["Ru", 4.681, 0.903, 12.914], ["Ru", 4.195, 3.518, 12.913], ["Ru", 3.717, 6.148, 12.864], ["Ru", 3.257, 8.82, 12.889], ["Ru", 2.767, 11.427, 12.866], ["Ru", 2.335, 14.066, 12.814], ["Ru", 2.149, 1.789, 12.928], ["Ru", 1.627, 4.345, 12.881], ["Ru", 1.173, 7.044, 12.8], ["Ru", 0.682, 9.693, 12.898], ["Ru", 0.206, 12.252, 12.834], ["Ru", 0.761, 13.775, 10.735], ["Ru", 0.571, 1.482, 10.751], ["Ru", 0.086, 4.092, 10.743], ["Ru", 6.861, 6.745, 10.733], ["Ru", 6.402, 9.398, 10.76], ["Ru", 5.915, 12.019, 10.743], ["Ru", 5.447, 14.671, 10.757], ["Ru", 5.243, 2.352, 10.762], ["Ru", 4.754, 4.972, 10.749], ["Ru", 4.28, 7.625, 10.763], ["Ru", 3.826, 10.265, 10.751], ["Ru", 3.35, 12.889, 10.741], ["Ru", 3.136, 0.597, 10.751], ["Ru", 2.67, 3.22, 10.771], ["Ru", 2.184, 5.846, 10.742], ["Ru", 1.712, 8.514, 10.746], ["Ru", 1.242, 11.13, 10.757], ["Zr", 0.898, 14.018, 17.24], ["Zr", 2.904, 6.738, 17.263], ["Zr", 4.489, 13.953, 17.259], ["Zr", 6.356, 6.617, 17.237], ["Si", 1.267, 4.484, 16.927], ["Si", 2.987, 11.59, 16.987], ["Si", 4.675, 3.917, 16.932], ["Si", 6.337, 11.267, 17.041], ["Si", 2.799, 1.356, 17.162], ["Si", 4.684, 9.045, 17.022], ["Si", 6.46, 1.226, 17.017], ["Si", 0.801, 9.008, 17.045], ["Zr", 2.849, 3.436, 18.988], ["Zr", 4.583, 10.909, 19.13], ["Zr", 6.511, 3.428, 18.945], ["Zr", 0.961, 10.928, 19.051], ["Si", 2.714, 13.13, 19.007], ["Si", 4.635, 5.605, 18.947], ["Si", 6.352, 13.103, 18.97], ["Si", 1.028, 5.759, 18.945], ["Si", 1.052, 1.277, 18.942], ["Si", 2.783, 8.811, 19.045], ["Si", 4.694, 1.249, 18.942], ["Si", 6.422, 8.762, 19.04], ["Zr", 0.868, 14.072, 20.85], ["Zr", 2.827, 6.575, 20.847], ["Zr", 4.513, 14.062, 20.847], ["Zr", 6.448, 6.569, 20.843], ["Si", 1.038, 4.263, 20.82], ["Si", 2.732, 11.744, 20.9], ["Si", 4.686, 4.21, 20.828], ["Si", 6.395, 11.739, 20.889], ["Si", 2.9, 1.283, 20.823], ["Si", 4.598, 8.744, 20.853], ["Si", 6.527, 1.292, 20.814], ["Si", 0.974, 8.758, 20.844], ["Zr", 2.867, 3.44, 22.676], ["Zr", 4.565, 10.912, 22.697], ["Zr", 6.504, 3.441, 22.672], ["Zr", 0.934, 10.912, 22.71], ["Si", 2.696, 13.28, 22.709], ["Si", 4.647, 5.759, 22.687], ["Si", 6.337, 13.272, 22.709], ["Si", 1.01, 5.775, 22.689], ["Si", 1.082, 1.276, 22.68], ["Si", 2.778, 8.743, 22.708], ["Si", 4.716, 1.273, 22.682], ["Si", 6.413, 8.742, 22.704]]}, "run_times": ["r²SCAN relaxation of a bulk crystal, in our DFT code (2 atoms): 7 s on 8 vCPUs (AMD EPYC).", "r²SCAN relaxation of a bulk crystal, in our DFT code (6 atoms): 22 s on 16 vCPUs (AMD EPYC).", "r²SCAN relaxation of the bulk crystals on their common plane lattice, in our DFT code (6 atoms): 38 s on 16 vCPUs (AMD EPYC).", "search for the stack's forms with the learned potentials PET-MAD-XS and PET-MAD, 2 runs (169 atoms): 689 to 838 s each on 16 vCPUs (AMD EPYC).", "r²SCAN relaxation of the stack, in our DFT code, 2 runs (167 to 169 atoms): 695 to 1,248 s each on 32 vCPUs (AMD EPYC, Intel Xeon).", "r²SCAN relaxation of the stack, in our DFT code, 4 runs (168 to 172 atoms): 23 to 66 s each on one H100.", "r²SCAN single point of a strained bulk crystal, in our DFT code, 2 runs (2 to 6 atoms): 35 to 148 s each on 16 vCPUs (AMD EPYC, Intel Xeon).", "r²SCAN single point, in our DFT code (169 atoms): 76 s on one H100.", "r²SCAN relaxation of one of the parted halves, in our DFT code, 2 runs (84 to 85 atoms): 182 to 273 s each on 16 vCPUs (Intel Xeon).", "r²SCAN single point, in our DFT code, 2 runs (84 to 85 atoms): 674 to 1,502 s each on 16 vCPUs (AMD EPYC, Intel Xeon).", "PBEsol relaxation of a bulk crystal, in our DFT code (2 atoms): 10 s on 8 vCPUs (AMD EPYC).", "PBEsol relaxation of a bulk crystal, in our DFT code (6 atoms): 83 s on 16 vCPUs (Intel Xeon).", "PBEsol single point, in our DFT code, 2 runs (84 to 85 atoms): 288 to 407 s each on 16 vCPUs (AMD EPYC, Intel Xeon).", "RPBE relaxation of a bulk crystal, in our DFT code (2 atoms): 7 s on 8 vCPUs (AMD EPYC).", "RPBE relaxation of a bulk crystal, in our DFT code (6 atoms): 79 s on 16 vCPUs (Intel Xeon).", "RPBE single point, in our DFT code, 2 runs (84 to 85 atoms): 175 to 534 s each on 16 vCPUs (AMD EPYC).", "PBEsol single point, in our DFT code (169 atoms): 37 s on one H100.", "RPBE single point, in our DFT code (169 atoms): 41 s on one H100.", "r²SCAN transmission in our DFT code (314 atoms): 257 s on one H100.", "PBEsol transmission in our DFT code (314 atoms): 207 s on one H100.", "LAK transmission in our DFT code (314 atoms): 385 s on one H100."]}